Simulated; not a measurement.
{"formula": "CoSb3", "space_group": "Im-3", "property": "the optical frequencies, with the atoms that move in each", "method": {"name": "lattice dynamics at Γ, starting from the crystal as relaxed in r²SCANh", "program": "our DFT code", "run_in": "r²SCANh", "as_run": ["Our DFT code calculated the vibrations at Γ by perturbation theory in r²SCANh, for the relaxed crystal. The force constants come from a coarser k-mesh than usual, and are corrected by the change that r²SCAN shows between the two."], "in_general": "The harmonic frequencies at the zone centre of the primitive cell are calculated in the ground state's own method and magnetic order, for a metal or an insulator. They leave out the longitudinal shift, anharmonicity and the rest of the zone, so they can't show that a crystal is stable. Against 15 or more crystals' measurements, r²SCAN's and HSE06's highest frequency was typically 2 or 3% off, more if soft. Our DFT code gives the force constants, or VASP the forces on displaced atoms, from which our own scripts take them. The scripts impose the crystal's symmetry and the acoustic sum rule, and find the modes."}, "notes": ["Our DFT code calculated the vibrations at Γ by perturbation theory in r²SCANh, for the relaxed crystal. The force constants come from a coarser k-mesh than usual, and are corrected by the change that r²SCAN shows between the two."], "structure": {"cell": {"a": 9.023}, "sites": [["Co", "8c", 0.25, 0.25, 0.25], ["Sb", "24g", 0, 0.1581, 0.3347]], "relaxed_in": "r²SCANh", "starting_structure": "a measured one from the Crystallography Open Database"}, "values": {"lowest_optical_vibration_at_Γ_in_cm⁻¹": 85, "highest_vibration_at_Γ_without_the_longitudinal_shift_in_cm⁻¹": 276}, "notes_on_the_results": {"notes": ["Optical vibrations at Γ in cm⁻¹, each with the element that has the largest share of its kinetic energy: 85 (×3, 99% Sb), 91 (×3, 100% Sb), 115 (×3, 100% Sb), 119 (80% Sb), 125 (×3, 91% Sb), 138 (×2, 80% Sb), 141 (×2, 100% Sb), 150 (×3, 96% Sb), 155 (×3, 100% Sb), 159 (100% Sb), 180 (×3, 100% Sb), 182 (×3, 89% Sb), 185 (100% Sb), 194 (×2, 100% Sb), 250 (×3, 87% Co), 257 (80% Co), 259 (×3, 89% Co), 269 (×2, 80% Co), 276 (×3, 85% Co). In a polar crystal these are the transverse frequencies.", "Each element's frequency in cm⁻¹, if one of its atoms moved in every primitive cell, all in step, with the other atoms held, as a root mean square over sites and directions: Co 248 and Sb 148. The root mean square of all the frequencies at Γ, with the three acoustic ones as zero, is 178 cm⁻¹."]}, "run_times": {"this_calculation": ["Our DFT code, r²SCANh DFPT Γ-point phonons with their ground state (16 atoms, 3×3×3 k-mesh): 20 min on 32 vCPUs (Intel Xeon).", "Our DFT code, r²SCAN DFPT Γ-point phonons with their ground state, 2 runs (16 atoms): 3.4 min (3×3×3 k-mesh) and 7.9 min (5×5×5 k-mesh) on 16 vCPUs.", "Together these used 14 vCPU-hours."]}}